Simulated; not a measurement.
{"formula": "Ti2Ni2Cu", "space_group": "P4/mbm", "property": "electric field gradients and quadrupole couplings", "method": {"name": "r²SCAN", "program": "our DFT code", "known_error": "In our tests on 74 crystals, 83 quadrupole couplings of various elements lay typically 10% from the measured ones, and within 25% four times in five, though small ones can be far off."}, "notes": ["The gradients are for atoms at rest. Vzz is the tensor's principal value of largest size. A coupling is the size of eQVzz/h, for the isotope's tabulated quadrupole moment Q (Stone, IAEA, INDC(NDS)-0833, 2021).", "The gradient at Ni is less sure than the known error says. In our repeats of gradients over 0.3 × 10²¹ V/m² that passed our other checks, our DFT code's and VASP's sizes differed by over a quarter at 17 of 48 sites of Ni and 12 of 44 of Ir, against 4% of all others."], "caution": "Some of these results are doubtful; see the notes after them.", "values": {"sites": {"Ti": {"Vzz_1e21_V_per_m2": -2.45, "asymmetry": 0.9, "isotope": "49Ti", "quadrupole_coupling_size_MHz": 14.7, "highest_NQR_line_MHz": 2.86}, "Ni": {"Vzz_1e21_V_per_m2": 5.5, "asymmetry": 0.26, "isotope": "61Ni", "quadrupole_coupling_size_MHz": 21.5, "highest_NQR_line_MHz": 10.9}, "Cu": {"Vzz_1e21_V_per_m2": 3.95, "asymmetry": 0.0, "Vzz_axis": "along c", "isotope": "63Cu", "quadrupole_coupling_size_MHz": 21.0, "highest_NQR_line_MHz": 10.5}}}, "structure": {"cell": {"a": 6.677, "c": 2.975}, "sites": [["Ti", "4g", 0.1717, 0.6717, 0], ["Ni", "4h", 0.3706, 0.8706, 0.5], ["Cu", "2b", 0, 0, 0.5]], "relaxed_in": "r²SCAN", "starting_structure": "a calculated one from the Alexandria database"}, "ground_state": {"method": "r²SCAN", "program": "our DFT code", "energy_above_hull_meV_per_atom": 61, "magnetic_order": "none"}, "repeats": [{"of": "a calculation of field gradients", "report": ["Electric field gradients at Cu, by VASP in r²SCAN, for the crystal at rest. Vzz is the tensor's principal value of largest size, in 10²¹ V/m², and η its asymmetry. C_Q is the size of eQVzz/h, for ⁶³Cu, which has spin 3/2 and Q = −220 mb. Every atom is held where it was in our DFT code's calculation of the field gradients.", "Cu: Vzz = +4.04 along c and η = 0, so ⁶³Cu has C_Q = 21.5 MHz and its NQR line at 10.7 MHz.", "Vzz at other sites: Ti +2.61 (with η = 0.94, so of unsure sign), Ni +5.55.", "In our tests in r²SCAN, gradients of over 10²¹ V/m² differed between the two codes by 2.5% in the median, and by 14% or more at one site in ten.", "The number of sites follows from the structure, which the repeat holds, so it isn't checked."]}], "notes_on_the_results": {"notes": ["By Löwdin's projections, Cu's d orbitals hold 9.69 electrons, and dxy + dx²−y² − (dxz + dyz)/2 − dz² is −0.05, with z along the axis of Vzz. These counts move charge from anions to cations, so they compare only between sites with like neighbours, and to about 0.03 electron. A positive imbalance makes Vzz more positive, but uneven p orbitals, which aren't counted, often outweigh it.", "At Ti and Ni, a coarser mesh of k-points may change the gradient by up to a quarter, or by 0.04 × 10²¹ V/m² where it is small.", "Where the asymmetry is near 1, Vzz's sign and axis say little."]}, "run_times": {"this_property": ["Our DFT code, r²SCAN single point with electric field gradients (10 atoms, 2,736 k-points): 38 s on 16 vCPUs (Intel Xeon).", "Our DFT code, r²SCAN single point with electric field gradients (10 atoms, 1,372 k-points): 44 s on 4 vCPUs (Intel Xeon).", "Our DFT code, r²SCAN single point (10 atoms, 648 k-points): 44 s on 4 vCPUs (Intel Xeon).", "Together these used 16 vCPU-minutes."]}}